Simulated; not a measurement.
{"film": "amorphous InGaZnO₄ (cooled at 270 K/ps)", "defect": "one added H", "method": "Plane-wave PAW DFT in VASP 6.6.1, with the potentials In_d, Ga_d_GW, Zn, O and H, at 450 eV, in a periodic amorphous cell of about 72 metal atoms, made self-consistent at the one k-point (¼, ¼, ¼). Each run begins with a rough one in PBEsol, which in a charged cell gives a BRMIX warning, as it starts from neutral atoms. Every run is a single point at a structure that r²SCAN relaxed in our DFT code, in a cell that a learned potential had quenched. A defect's structure is a minimum from a search about one site. It needn't be the lowest there, nor its charge the stable one. The cell has one defect for about 100 O, and a uniform background cancels any charge. Its O are matched to the perfect film's by the least movement, which also names any vacant site, and a distance from the defect is from the nearest of that site and its H. r²SCAN and LAK are meta-GGAs, and HSE06 is a screened hybrid. A quadrupole coupling, as NMR sees it, is C_Q = eQV_zz/h, where V_zz is the largest principal value in size of the electric field gradient at the nucleus, with the atoms at rest and no spin. η is that tensor's asymmetry, from 0 to 1, and near 1 the sign of C_Q means little. Q is 2.85783 for ²H, −25.58 for ¹⁷O, 772 for ¹¹⁵In, 107 for ⁷¹Ga and 122 for ⁶⁷Zn, in mb (Pyykkö, Mol. Phys. 116, 1328, 2018), the last good to 8%. The cores are frozen, so their polarisation is left out. The atoms described are any H, any hydroxyl's O, the nearest metal to any H on metal and, where electrons are trapped, the nearby metal or pair of metals whose spheres gain most s electrons in r²SCAN. Beside an H, those must also match the metals that hold the electrons in our DFT code. If that leaves no O or no metal, the most changed one is added, which is that within 4 Å whose 1s level the defect moves most, up or down. In, Ga and Zn count as bonded to O within 2.65, 2.35 and 2.5 Å, and to H within 2.45, 2.2 and 2.25, and H to O within 1.3.", "film's_making": "The film is modelled by 8 cubic, periodic and stoichiometric cells of 168 atoms, with no surface and no hydrogen of their own. A learned potential cooled each from a melt, at 270 K/ps from 1,900 to 700 K, at no pressure. r²SCAN relaxed the cells to zero pressure, though a cube keeps a shear stress of about 1 GPa, and aged them: it put a vacancy (neutral, and +2) or a proton at each O, or a hydride beside each metal atom, relaxed, undid that and relaxed again, and kept any form that was over 0.04 eV lower with no O–O or metal–metal bond. A wider search can still find lower ones. A sputtered or ALD film isn't made so, and its structure may differ.", "known_errors": "Against PySCF's r²SCAN with all electrons in 11 small molecules, the gradients at In, Ga and Zn were on average 10 to 12% too small with the usual potentials, and 2 to 4% with semicore ones, which free the next s and p shells. With either they were about 4% too small at O, and 3% too large at H. In four cells of amorphous InGaZnO₄, semicore potentials raised In's by 10%, Ga's by 9% and Zn's by 4%. No value here is corrected for that. In five defects' cells with the usual potentials, a cutoff of 600 eV or four k-points moved an element's in r²SCAN by under 1% on average. No larger cell was tried, and no second code has repeated a film.", "lab_check": "Against seven measured couplings of Zn, Ga and O in crystalline oxides and hydroxides, r²SCAN's median miss was 20%, which misses our bar of 15%, LAK's 20% and HSE06's 18%. r²SCAN's were 20 to 26% too small at three Ga, 43% at the one Zn, and up to 17% too large at three O. With semicore potentials, which we tried afterwards, its median miss was 18%. We found none at In or H, or in a film.", "series": "Quadrupole couplings: added H atoms in amorphous InGaZnO₄ (cooled at 270 K/ps)", "cell": {"name": "cell 4, site 79", "atoms_with_no_defect": "In24 Ga24 Zn24 O96", "side_Å": 12.87, "film's_density_g/cm³": 5.75}, "charge": "+1", "hydrogen_is": "a hydroxyl", "atoms_within_4_Å_of_the_defect_or_described_below,_by_their_numbers_in_this_cell,_xyz_in_Å": "H 168: 0.00 0.00 0.00; O 107: -0.79 -0.11 0.57; O 99: 1.07 -0.39 -2.03; Ga 26: -1.87 -1.34 -0.46; O 141: 1.65 -0.54 1.71; Ga 36: -0.03 -0.13 2.47; O 73: -0.70 -2.49 -1.30; O 108: 2.24 1.91 -0.17; O 79: -2.68 -0.13 -1.56; In 12: -2.14 1.89 1.47; O 149: -0.08 2.24 -2.39; Ga 39: 1.41 1.21 -2.80; O 123: -1.34 3.15 0.01; O 106: 0.47 1.63 2.99; In 23: 0.74 3.32 -0.59; O 158: -1.93 0.34 2.85; Ga 33: 2.58 -2.08 1.25; O 93: 2.44 -2.54 -0.61; Ga 38: 0.73 -3.50 -0.68; Zn 68: 2.90 -1.11 -1.94; In 5: 3.24 1.00 1.56; In 13: -1.85 1.08 -3.14; O 94: 0.98 -3.43 1.32; In 4: 0.15 -2.10 -3.29; O 157: -0.02 -1.67 3.55; O 166: -3.18 -2.39 0.30", "about_this_form": ["A wider search in r²SCAN has since found a lower form at this site and charge.", "The film doesn't go back once this defect is undone, so its changes include a lasting rearrangement."], "nuclei": [{"nucleus": "²H of atom 168", "is": "a hydroxyl's H", "neighbours_(and_how_many_O_each_metal_has)": "nearest O at 0.982 and 2.33 Å; its O has Ga at 1.93 Å (4 O), Ga at 2.05 Å (5 O), In at 2.57 Å (5 O)", "C_Q_MHz": {"r²SCAN": 0.251, "LAK": 0.25, "HSE06": 0.252}, "η": {"r²SCAN": 0.07, "LAK": 0.07, "HSE06": 0.07}}, {"nucleus": "¹⁷O of atom 107", "is": "a hydroxyl's O", "neighbours_(and_how_many_O_each_metal_has)": "Ga at 1.93 Å (4 O), Ga at 2.05 Å (5 O), In at 2.57 Å (5 O); H at 0.982 Å", "from_the_defect_Å": 0.98, "in_the_perfect_film": "Ga at 1.84 Å (4 O), Ga at 1.86 Å (4 O), In at 2.18 Å (5 O)", "moved_from_there_Å": 0.61, "in_the_perfect_film_in_r²SCAN": {"C_Q_MHz": 5.94, "η": 0.46}, "C_Q_MHz": {"r²SCAN": 5.51, "LAK": -5.56, "HSE06": 5.64}, "η": {"r²SCAN": 0.93, "LAK": 0.94, "HSE06": 0.89}}, {"nucleus": "¹¹⁵In of atom 12", "is": "the most changed metal within 4 Å", "neighbours": "O at 2.07, 2.08, 2.09, 2.16 and 2.57 Å; nearest metal Zn at 3.03 Å", "from_the_defect_Å": 3.21, "in_the_perfect_film": "O at 2.07, 2.12, 2.13, 2.18 and 2.23 Å; nearest metal Ga at 3.02 Å", "moved_from_there_Å": 0.04, "in_the_perfect_film_in_r²SCAN": {"C_Q_MHz": -116, "η": 0.92}, "C_Q_MHz": {"r²SCAN": 318, "LAK": 313, "HSE06": 336}, "η": {"r²SCAN": 0.61, "LAK": 0.62, "HSE06": 0.61}}], "other_atoms_within_4_Å": {"columns": "the atom (and its neighbours), its distance from the defect in Å, C_Q in MHz in the perfect film in r²SCAN, the same here in r²SCAN, LAK and HSE06, and η here in r²SCAN", "rows": ["O 99 (InGaZn) 2.33 4.27 -3.81 -3.65 -3.97 0.85", "Ga 26 (4 O) 2.34 7.9 16.1 16.2 16.7 0.51", "O 141 (InGa2) 2.44 4.63 4.80 4.39 5.05 0.77", "Ga 36 (5 O, was 4 O) 2.47 11.1 19.7 20.1 20.5 0.46", "O 73 (InGa2) 2.89 5.22 5.47 5.17 5.70 0.64", "O 108 (In2Ga) 2.94 4.86 4.76 4.46 5.00 0.72", "O 79 (InGaZn2) 3.10 2.52 -2.74 -2.51 -2.94 0.90", "O 149 (In3Ga) 3.28 2.58 2.53 2.36 2.65 0.44", "Ga 39 (4 O) 3.36 21.4 20.6 20.7 21.3 0.67", "O 123 (In2Zn2) 3.42 3.31 3.09 2.95 3.19 0.81", "O 106 (Ga2Zn) 3.44 -3.85 -4.27 -4.04 -4.47 0.60", "In 23 (5 O) 3.45 -64 72 72 77 0.47", "O 158 (InGa2) 3.46 4.38 5.46 5.08 5.70 0.48", "Ga 33 (5 O) 3.54 -19.1 18.4 18.4 19.3 0.70", "O 93 (InGa2Zn) 3.58 -1.33 -1.52 -1.49 -1.49 0.23", "Ga 38 (5 O) 3.64 7.5 9.3 9.4 9.7 0.70", "Zn 68 (4 O) 3.66 -18.3 18.8 19.2 19.2 0.87", "In 5 (6 O) 3.73 -199 -174 -172 -185 0.66", "In 13 (6 O) 3.80 -149 -140 -139 -146 0.44", "O 94 (InGa3) 3.80 -3.42 -3.31 -3.10 -3.45 0.83", "In 4 (6 O) 3.90 180 135 133 144 0.29", "O 157 (Ga3) 3.93 6.24 6.34 5.97 6.54 0.13", "O 166 (Ga2Zn) 3.99 5.98 6.09 5.73 6.24 0.64"]}, "run_times": ["r²SCAN ground state, with core levels and field gradients, in VASP, 2 runs (168 to 169 atoms): 773 to 821 s each on 16 vCPUs (AMD EPYC, Intel Xeon).", "LAK ground state, with core levels and field gradients, in VASP (169 atoms): 1,181 s on 16 vCPUs (Intel Xeon).", "HSE06 ground state, with core levels and field gradients, in VASP (169 atoms): 3,548 s on 16 vCPUs (Intel Xeon)."]}